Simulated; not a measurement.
{"formula": "HfTiRuRh", "space_group": "F-43m", "property": "plasma frequency and Fermi velocity", "method": {"name": "r²SCAN", "program": "The DFT code and BoltzTraP2 26.3.1", "known_error": "In our tests on 28 metals, its plasma frequencies missed the measured ones by 13% in the median and were mostly too high, most of all in the magnets Fe and FeSn, at 1.7 and 2.6 times the measured."}, "notes": ["BoltzTraP2 interpolated the bands from 286 irreducible k-points. The sums over the Fermi surface are at 300 K, without spin–orbit coupling. The plasma frequency is Drude's, unscreened. All electrons are taken to have one mean free path λ, which isn't calculated. Correlations that make electrons heavier are left out."], "values": {"plasma_frequency_eV": 4.61, "rms_fermi_velocity_1e5_m_per_s": 3.8, "resistivity_times_mean_free_path_1e-16_ohm_m2": 9.33}, "structure": {"cell": {"a": 6.326}, "sites": [["Hf", "4a", 0, 0, 0], ["Ti", "4b", 0.5, 0.5, 0.5], ["Ru", "4c", 0.25, 0.25, 0.25], ["Rh", "4d", 0.75, 0.75, 0.75]], "relaxed_in": "r²SCAN", "starting_structure": "a calculated one from the Alexandria database"}, "ground_state": {"method": "r²SCAN", "program": "dft", "energy_above_hull_meV_per_atom": 97, "magnetic_order": "none"}, "notes_on_the_results": {"notes": ["On their own k-mesh, these sums have 0.89 states per eV and atom at the Fermi level."]}, "run_times": {"this_property": ["r²SCAN single point with band energies, 5 runs (4 atoms, 9×9×9 k-mesh): from 9 s (bands at 56 k-points) to 26 s (bands at 320 k-points) on 4 vCPUs (Intel Xeon), summing to 83 s.", "BoltzTraP2, band interpolation and Boltzmann transport, 3 runs (4 atoms, 4 bands): from 3 s (56 irreducible k-points) to 5 s (286 irreducible k-points) on 4 vCPUs (AMD EPYC), summing to 12 s.", "Together these used 6.3 vCPU-minutes."]}}